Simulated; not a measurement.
{"defect": "a vacancy of Si", "passivant": "3 H", "place": "1.8 Å into the amorphous SiO₂ from interface 1, amorphous InGaZnO₄ under amorphous SiO₂", "stack": "amorphous SiO₂ on amorphous InGaZnO₄", "series": ["H at one Si vacancy (at Si149, a vacancy of Si) in a stack of amorphous SiO₂ on amorphous InGaZnO₄, by the number of passivating atoms"], "model": "The clean cell has 245 atoms and is 11.0 × 11.0 Å in the plane. It repeats 14 Å of amorphous InGaZnO₄ and 12 Å of amorphous SiO₂, with no vacuum. The periodic stack has 14 Å of amorphous InGaZnO₄ and 12 Å of amorphous SiO₂, with two abrupt interfaces and no hydrogen. Both glasses were melted and quenched together, with walls to keep their cations from mixing, on the learned potential NEP89, and then annealed on the learned potential PET-MAD, while a restraint kept the layers from polarising along the normal. This one was chosen from 8 that r²SCAN relaxed, by their energies, gaps, built-in fields and odd coordinations. r²SCAN aged it by keeping whichever of 644 local disturbances lowered it, and relaxed its atoms and its period at a fixed area. The disorder of so small a cell leaves a built-in field of about 0.6 V/nm in the amorphous SiO₂, in r²SCAN. It is one model of many possible local structures.", "method": "Plane-wave PAW DFT in our DFT code, with waves that fade out about a cutoff of 510 eV and end at 561, the one k-point (¼, ¼, ¼) and 0.01 eV of Gaussian smearing. The meta-GGA r²SCAN and the screened hybrid HSE06 each relaxed all the atoms, at a fixed lattice. The learned potential PET-MAD, which knows no charge, relaxed 108 starts of the bare defect and 58 with the passivant, and proposed their forms. Rough neutral single points, and then the relaxed states' orbitals, suggested which charges could be stable with the Fermi level between about -0.5 and 4.2 eV on HSE06's scale below. No charge past ±4 was tried, nor past ±2 in a cell that differs from the clean one only by an O atom or an added H. This case is an exception, as its search went on to +5. r²SCAN relaxed the likeliest forms, and any that were built by rule, with the charge +4, +3, +2, +1, 0, −1, −2, −3 or −4 when bare and +5, +4, +3, +2, +1, 0 or −1 with the passivant. In each charge that the bare defect or the passivated one held, it also relaxed any new form among the lowest two that another learned potential found from those forms and 32 or more distortions. For the bare and the passivated defect that search had two rounds, whose starts and forms are counted together, repeats included. The second had more and other distortions, and handed up to twice as many forms to r²SCAN. In the end, in the model of the images, one Gaussian and its dipole were replaced, unless that gave a lower energy, by three Gaussian charges of either sign, at the defect's centre and 4 Å above and below it, which add up to its own and are fitted to the far atoms' potential. The forms were then ranked again. HSE06 relaxed the lowest of them, and further starts. Each charge's lowest state was then solved again with a free spin and a search for lower electronic states. A charge counts only if it stays at the defect, and its periodic images are removed by this study's own solution of Komsa and Pasquarello's model for layered dielectrics. The single points are only of the charges that HSE06 holds. So small a cell can't show a shallow level. A layer's band edges are calculated apart, in the same functional on a k-mesh, and lined up by the potential at its inner atoms. They are the bulk material's, and lack a thin layer's confinement, though a monolayer's are those of the lone sheet. A crystal's have r²SCAN's shift from spin–orbit coupling, which nothing else has, and a glass's lie in the tails of its bands. No energy has vibrations or temperature.", "known_errors": "Against 10 measured activation energies of H₂'s reaction with dangling bonds and of the H's loss, with zero-point terms, HSE06 was 0.35 eV off on average (16% of their size). That missed our marks, but beat predicting no change between like cases. The others' mean misses were: HISS 0.36 eV (17%), r²SCAN 0.39 eV (18%). At the Si and Ge of a channel, its barriers counted from H₂ in the gas were on average 0.33 eV too low (21%), and its energies to free an H atom 0.48 eV too high (18%). Some of the measured barriers count from H₂ dissolved in the oxide, which could move that first error by 0.1 eV (6%) either way. Those are all in Si, SiGe, SiC or SiO₂, and no other material's, passivant's or step's energy was checked. r²SCAN's anharmonic X–H stretches were on average 2.6% from 12 measured ones, some of them on free surfaces. That failed our check, as it did no better between like cases than predicting no change. Against 10 measured levels of dangling bonds at Si and SiC under SiO₂, HSE06 was 0.58 eV off on average (28% of the gap). That failed our check, as it did no better between like cases than predicting no change. On Si its +1/0 levels were on average 0.31 eV too low (28%), and its 0/−1 levels 0.13 eV too high (12%). On SiC those of a C adatom over a second-layer C, which may not be the measured centre, were 2.01 eV too high (62%). Against 46 measured levels of main-group defects in bulk crystals, placed in the middle of such stacks' channels, HSE06 gave a value for 43, and was 0.13 eV off on average (7% of the gap). That missed our marks, but beat predicting no change between like cases. Against 24 measured levels of transition metals placed likewise, HSE06 was 0.18 eV off on average (13% of the gap). That passed our check. Against 9 measured levels in insulators, which are less surely assigned, HSE06 gave a value for 7, and was 0.54 eV off on average (8% of the insulator's calculated gap), mostly too low. That missed our marks, but beat predicting no change between like cases. Against 36 measured valence offsets at insulators, HSE06 was 0.73 eV off on average (36% of their size), mostly too low. That missed our marks, but beat predicting no change between like cases. HSE06's isotropic hyperfine couplings were a median of 22% from 9 measured ones. That missed our marks, but beat predicting no change between like cases. This stack's HSE06 barrier for holes from amorphous InGaZnO₄ into amorphous SiO₂, as a mean over its interfaces, is 0.81 eV (51%) under one laboratory's measurement. A 4×4 k-mesh moved r²SCAN's formation energies of seven defects by up to 0.03 eV (about 1%) in a stack on Si that is 12 Å wide, and a Si vacancy's by 0.18 eV (about 5%) in one of 11 Å. The search for forms had one round unless the method says two, and it can miss a lower one, above all in a glass. After one round, a harder search put some charge over 0.1 eV lower in r²SCAN in 18 of 70 random defects, by 0.55 eV on average (19% of those formation energies) and up to 1.3. After two, a third round did so in 8 of 50 others, by 0.47 eV on average (23% of those formation energies) and up to 1.0. A state with fewer than two unpaired electrons had our DFT code's light search for lower electronic states, and its standard one lowered none of 180 such states. In 139 defects, VASP's r²SCAN levels on the same structures differed by 0.02 eV on average (0.8% of the first layer's HSE06 gap). In 73 cases drawn at random, a wider search from another seed found a passivated form over 0.1 eV lower in r²SCAN for 21, by up to 3.44 eV (74% of its binding energy). In 69 cases, VASP's r²SCAN binding energy on the same structures differed by 0.03 eV on average (0.5%).", "notes": ["The lone interstitial: In HSE06's charge +1 it brings the new bond O93–H246.", "Bare: In HSE06's charge −3 a neighbouring Zn has moved into the vacant site and left its own, which makes another defect. So a level between such a charge and another joins two different defects.", "Bare: In HSE06 these atoms have left their sites in the clean stack, by up to 5.2 Å: in charge +2, O107, O194 and O200; in charge +1 and −2, O107 and O194; in charge 0, O107; in charge −4, Zn56, O107 and O194. The energies and levels of such a charge include that rearrangement.", "Bare: In charge −2 the atoms ended in different forms in HSE06 and r²SCAN, so part of their difference is one of structure.", "Bare: In HSE06's charge −2, −3 and −4 the stack has rebonded well beyond the defect, and an atom over 5 Å away has moved by over 1 Å. Its energy and levels include that rearrangement.", "Bare: In HSE06 the far atoms' potential fits the model of charge −3 and −4 poorly, so its correction is less sure.", "Bare: The defect may have further levels in its own layer's wider gap, since a charge whose orbital lies in the bands of amorphous InGaZnO₄ can't be kept on it here.", "Bare: At a level outside the gap of amorphous InGaZnO₄, one of the two charges would in time give its carrier to those bands. It stays at the defect here, since this thin cell's gap is wider or its own atoms hold it.", "With the passivant: In HSE06 these atoms have left their sites in the clean stack, by up to 4.9 Å: in charge +3, O107 and O194; in charge +2, O107; in charge +1, In30 and O245; in charge 0, In30; in charge −1, O107 and O245. The energies and levels of such a charge include that rearrangement.", "With the passivant: In charge +2 the atoms ended in different forms in HSE06 and r²SCAN, so part of their difference is one of structure.", "With the passivant: In HSE06 the far atoms' potential fits the model of charge −1 poorly, so its correction is less sure.", "With the passivant: The defect may have further levels in its own layer's wider gap, since a charge whose orbital lies in the bands of amorphous InGaZnO₄ can't be kept on it here."], "conventions": "Edges, levels and orbitals count from each functional's own valence edge of amorphous InGaZnO₄, where that layer comes nearest to the bare defect, though a lone interstitial inside that layer counts from the edge at its own place. A built-in field makes that edge vary with depth, which moves any energy that changes the charge. A binding energy is what it takes to remove the passivant, and a reaction energy is negative where passivation gives energy off. An energy at an edge or at mid-gap has the Fermi level there in amorphous InGaZnO₄, and each defect in its lowest held charge. Atoms keep their numbers in the clean stack, added ones follow those, and z runs across the layers. Each near atom is at its periodic image nearest the defect, so a bond may cross the cell's edge. An IAO charge is an atom's charge in our DFT code's intrinsic atomic orbitals.", "band_edges_eV": {"HSE06": {"amorphous InGaZnO₄": {"valence": 0.0, "conduction": 2.62}, "amorphous SiO₂": {"valence": -0.5, "conduction": 6.97}}, "HISS": {"amorphous InGaZnO₄": {"valence": 0.0, "conduction": 3.55}, "amorphous SiO₂": {"valence": -0.63, "conduction": 7.91}}, "TASK": {"amorphous InGaZnO₄": {"valence": 0.0, "conduction": 2.47}, "amorphous SiO₂": {"valence": -0.7, "conduction": 7.8}}, "r²SCAN": {"amorphous InGaZnO₄": {"valence": 0.0, "conduction": 1.51}, "amorphous SiO₂": {"valence": -0.52, "conduction": 5.84}}}, "binding_energy_eV": {"against 3 free H atoms": {"with both in charge +2": {"HSE06": 12.18, "HISS": 12.59, "r²SCAN": 12.49}, "with both in charge +1": {"HSE06": 12.58, "HISS": 13.14, "r²SCAN": 12.66}, "with both in charge 0": {"HSE06": 12.84, "HISS": 13.41, "r²SCAN": 13.08}, "with both in charge −1": {"HSE06": 13.78, "HISS": 14.08, "r²SCAN": 13.87}, "at the valence edge": {"HSE06": 13.37, "HISS": 13.93, "r²SCAN": 12.66}, "at mid-gap": {"HSE06": 12.58, "HISS": 13.29, "r²SCAN": 13.24}, "at the conduction edge": {"HSE06": 12.92, "HISS": 12.07, "r²SCAN": 13.39}}, "against 3 separate atoms of interstitial H, as found at one place 4.1 Å into the amorphous SiO₂": {"at the valence edge, where HSE06 gives that the charge +1": {"HSE06": -0.48, "r²SCAN": 1.53}, "at mid-gap, where HSE06 gives that the charge +1": {"HSE06": 2.66, "r²SCAN": 4.38}, "at the conduction edge, where HSE06 gives that the charge +1": {"HSE06": 6.94, "r²SCAN": 6.79}}}, "reaction_energy_at_mid-gap_eV": {"exchanging atoms with H₂ molecules": {"HSE06": -5.78, "HISS": -6.5, "r²SCAN": -6.24}}, "effect on the gap of amorphous InGaZnO₄": {"bare, it has a deep level in the gap; with the passivant, it has a deep level in the gap": ["HSE06", "HISS", "TASK", "r²SCAN"]}, "lowest_held_charges_as_the_Fermi_level_rises_through_that_gap": {"bare": {"HSE06": ["+2", "+1", "0", "−2"], "HISS": ["+2", "+1", "0", "−2", "−4"], "TASK": ["+2", "+1", "−2", "−4"], "r²SCAN": ["+1", "0", "−2"]}, "passivated": {"HSE06": ["+3", "+1", "0", "−1"], "HISS": ["+3", "+1", "0", "−1"], "TASK": ["+3", "0", "−1"], "r²SCAN": ["+1", "0", "−1"]}}, "charge_transition_levels_eV": {"bare": {"+2/+1": {"HSE06": 1.01, "HISS": 1.66, "TASK": 0.15, "r²SCAN": -0.09}, "+1/0": {"HSE06": 1.64, "HISS": 1.9, "TASK": 1.62, "r²SCAN": 0.73}, "0/−1, which are never the lowest together in HSE06": {"HSE06": 2.36, "HISS": 2.78, "TASK": 1.03, "r²SCAN": 1.38}, "0/−2": {"r²SCAN": 1.2}, "−1/−2, which are never the lowest together in HSE06": {"r²SCAN": 1.02}, "−2/−3, which are never the lowest together in HSE06": {"HSE06": 3.77, "HISS": 4.23, "TASK": 2.1, "r²SCAN": 2.76}, "−2/−4": {"HSE06": 2.75, "HISS": 3.28, "TASK": 1.52, "r²SCAN": 1.8}, "−3/−4, which are never the lowest together in HSE06": {"HSE06": 1.72, "HISS": 2.32, "TASK": 0.94, "r²SCAN": 0.85}}, "passivated": {"+3/+2, which are never the lowest together in HSE06": {"HSE06": 1.18, "HISS": 1.34, "TASK": 1.16, "r²SCAN": 0.12}, "+3/+1": {"HSE06": 0.9, "HISS": 1.22, "TASK": 0.51, "r²SCAN": -0.07}, "+2/+1, which are never the lowest together in HSE06": {"HSE06": 0.62, "HISS": 1.11, "TASK": -0.13, "r²SCAN": -0.26}, "+1/0": {"HSE06": 1.38, "HISS": 1.63, "TASK": 0.2, "r²SCAN": 0.31}, "0/−1": {"HSE06": 1.42, "HISS": 2.11, "TASK": 0.47, "r²SCAN": 0.59}}}, "agreement_of_the_functionals": {"spread_of_the_binding_energy_at_mid-gap": "0.71 eV, or 6% of HSE06's binding energy", "all_give_the_reaction_with_the_elements_one_sign": true}, "bare_at_mid-gap_in_HSE06": [{"charge": "+1", "net_spin_moment_mu_B": 1, "atoms": [{"atom": "O107", "bonds_angstrom": {"O194": 1.221, "O200": 1.527}, "bond_angles_degrees": [110.8], "iao_charge": 0.18, "iao_charge_in_the_clean_stack": -0.91}, {"atom": "O200", "bonds_angstrom": {"O107": 1.527, "Si144": 1.665}, "bond_angles_degrees": [108.3], "iao_charge": -0.55, "iao_charge_in_the_clean_stack": -0.92}, {"atom": "O194", "bonds_angstrom": {"O107": 1.221}, "iao_charge": -0.08, "iao_charge_in_the_clean_stack": -0.96}, {"atom": "O105", "bonds_angstrom": {"Si174": 1.654, "Zn56": 1.943, "In30": 2.238}, "bond_angles_degrees": [106.0, 110.6, 117.7], "iao_charge": -0.98, "iao_charge_in_the_clean_stack": -0.95}, {"atom": "Ga1", "bonds_angstrom": {"O67": 1.84, "O241": 1.852, "O65": 1.879, "O245": 1.882}, "bond_angles_degrees": [88.2, 89.5, 104.3, 108.1, 134.2, 141.0], "iao_charge": 1.14, "iao_charge_in_the_clean_stack": 1.12}, {"atom": "In30", "bonds_angstrom": {"O127": 2.054, "O123": 2.107, "O176": 2.165, "O105": 2.238}, "bond_angles_degrees": [80.6, 100.7, 105.9, 110.9, 118.8, 138.2], "iao_charge": 1.33, "iao_charge_in_the_clean_stack": 1.3}, {"atom": "O202", "bonds_angstrom": {"Si157": 1.623, "Zn49": 2.043, "In25": 2.117}, "bond_angles_degrees": [99.7, 112.6, 147.2], "iao_charge": -1.0, "iao_charge_in_the_clean_stack": -0.91}, {"atom": "In36", "bonds_angstrom": {"O243": 2.077, "O209": 2.079, "O63": 2.127, "O66": 2.197, "O85": 2.206}, "iao_charge": 1.26, "iao_charge_in_the_clean_stack": 1.23}], "distances_across_the_defect_angstrom": {"O107–O194": 1.22, "O107–O200": 1.53, "O200–O194": 2.27, "O200–O105": 2.89, "O194–O105": 3.28, "O107–O105": 3.34}, "new_bonds_angstrom": {"Ga9–O231": 2.18, "In30–O105": 2.24, "In37–O130": 2.21, "Zn49–O61": 2.07, "Zn49–O202": 2.04, "Zn54–O108": 2.29, "O107–O194": 1.22, "O107–O200": 1.53}, "broken_bonds_angstrom": {"Ga1–O194": 6.7, "In30–O107": 4.29, "In30–O202": 2.77, "In36–O130": 2.87, "Zn49–O100": 3.03, "Zn49–O178": 2.83, "Zn54–O61": 2.96, "Zn56–O194": 5.08}, "largest_move_of_a_host_atom_angstrom": {"within 5 Å": 4.5, "beyond": 0.89}, "hirshfeld_spins": {"O194": 0.61, "O107": 0.39}, "hyperfine_couplings_MHz": [{"atom": "O194", "isotope": "O-17", "isotropic": -49.4, "principal_values": [-267.1, 51.4, 67.4]}, {"atom": "O107", "isotope": "O-17", "isotropic": -24.3, "principal_values": [-173.2, 42.0, 58.2]}, {"atom": "O200", "isotope": "O-17", "isotropic": 4.6, "principal_values": [-12.2, 2.8, 23.3]}, {"atom": "Si144", "isotope": "Si-29", "isotropic": -6.8, "principal_values": [-8.5, -6.1, -5.9]}], "localised_orbitals": [{"eV": -0.66, "spin": "up", "filling": 1.0, "share_on_the_near_atoms": 0.76, "largest_shares": {"O194": 0.29, "O107": 0.27, "O200": 0.14}}, {"eV": 3.82, "spin": "down", "filling": 0.0, "share_on_the_near_atoms": 0.75, "largest_shares": {"O194": 0.41, "O107": 0.26}}, {"eV": 5.33, "spin": "up", "filling": 0.0, "share_on_the_near_atoms": 0.83, "largest_shares": {"O200": 0.33, "O107": 0.32, "O194": 0.1}}, {"eV": 5.53, "spin": "down", "filling": 0.0, "share_on_the_near_atoms": 0.43, "largest_shares": {"O107": 0.16, "O200": 0.15, "O194": 0.06}}], "included_correction_for_periodic_images_eV": 0.16}], "passivated_in_HSE06": [{"charge": "+3", "net_spin_moment_mu_B": 2, "atoms": [{"atom": "H246", "bonds_angstrom": {"O200": 0.973}, "iao_charge": 0.41}, {"atom": "H247", "bonds_angstrom": {"O176": 0.99}, "iao_charge": 0.4}, {"atom": "H248", "bonds_angstrom": {"O123": 0.989}, "iao_charge": 0.36}, {"atom": "O107", "bonds_angstrom": {"O194": 1.191}, "iao_charge": 0.03, "iao_charge_in_the_clean_stack": -0.91}, {"atom": "O200", "bonds_angstrom": {"H246": 0.973, "Si144": 1.652}, "bond_angles_degrees": [128.4], "iao_charge": -0.86, "iao_charge_in_the_clean_stack": -0.92}, {"atom": "O194", "bonds_angstrom": {"O107": 1.191}, "iao_charge": 0.01, "iao_charge_in_the_clean_stack": -0.96}, {"atom": "O105", "bonds_angstrom": {"Si174": 1.6, "Zn56": 1.892}, "bond_angles_degrees": [111.6], "iao_charge": -1.07, "iao_charge_in_the_clean_stack": -0.95}, {"atom": "Ga1", "bonds_angstrom": {"O67": 1.838, "O245": 1.857, "O65": 1.864, "O241": 1.865}, "bond_angles_degrees": [86.9, 89.5, 103.6, 111.2, 127.2, 144.3], "iao_charge": 1.14, "iao_charge_in_the_clean_stack": 1.12}], "distances_across_the_defect_angstrom": {"O107–O194": 1.19, "O200–O105": 2.7, "O107–O200": 3.02, "O200–O194": 3.19, "O194–O105": 3.65, "O107–O105": 3.68}, "new_bonds_angstrom": {"Ga9–O231": 2.14, "In26–O234": 2.48, "In28–O212": 2.3, "In37–O130": 2.19, "Zn49–O61": 2.19, "Zn52–O179": 2.28, "Zn54–O108": 2.2, "O107–O194": 1.19, "O123–H248": 0.99, "O176–H247": 0.99, "O200–H246": 0.97}, "broken_bonds_angstrom": {"Ga1–O194": 7.07, "Ga11–O176": 3.39, "In28–O223": 2.96, "In30–O107": 4.86, "In36–O130": 2.92, "Zn49–O178": 2.7, "Zn54–O61": 3.1, "Zn56–O194": 5.51}, "largest_move_of_a_host_atom_angstrom": {"within 5 Å": 4.95, "beyond": 0.67}, "hirshfeld_spins": {"O107": 0.99, "O194": 0.97}, "hyperfine_couplings_MHz": [{"atom": "O107", "isotope": "O-17", "isotropic": -40.7, "principal_values": [-89.4, -89.0, 56.3]}, {"atom": "O194", "isotope": "O-17", "isotropic": -40.2, "principal_values": [-88.5, -86.6, 54.5]}, {"atom": "H246", "isotope": "H-1", "isotropic": 0.0, "principal_values": [-3.6, -3.0, 6.6]}, {"atom": "O191", "isotope": "O-17", "isotropic": -0.9, "principal_values": [-1.8, -0.5, -0.5]}], "localised_orbitals": [{"eV": -0.82, "spin": "up", "filling": 1.0, "share_on_the_near_atoms": 0.94, "largest_shares": {"O194": 0.46, "O107": 0.46}}, {"eV": -0.77, "spin": "up", "filling": 1.0, "share_on_the_near_atoms": 0.95, "largest_shares": {"O107": 0.47, "O194": 0.47}}, {"eV": 4.37, "spin": "down", "filling": 0.0, "share_on_the_near_atoms": 0.4, "largest_shares": {"O107": 0.18, "O194": 0.18, "In39": 0.03}}, {"eV": 4.4, "spin": "down", "filling": 0.0, "share_on_the_near_atoms": 0.61, "largest_shares": {"O107": 0.29, "O194": 0.29}}, {"eV": 4.46, "spin": "down", "filling": 0.0, "share_on_the_near_atoms": 0.95, "largest_shares": {"O107": 0.47, "O194": 0.46}}], "included_correction_for_periodic_images_eV": 0.77}, {"charge": "+2", "net_spin_moment_mu_B": 1, "atoms": [{"atom": "H246", "bonds_angstrom": {"O105": 0.979}, "iao_charge": 0.41}, {"atom": "H247", "bonds_angstrom": {"O200": 0.963}, "iao_charge": 0.43}, {"atom": "H248", "bonds_angstrom": {"O194": 0.958}, "iao_charge": 0.39}, {"atom": "O107", "bonds_angstrom": {"O176": 1.302, "In30": 2.245}, "bond_angles_degrees": [111.8], "iao_charge": -0.15, "iao_charge_in_the_clean_stack": -0.91}, {"atom": "O200", "bonds_angstrom": {"H247": 0.963, "Si144": 1.665}, "bond_angles_degrees": [110.6], "iao_charge": -0.85, "iao_charge_in_the_clean_stack": -0.92}, {"atom": "O194", "bonds_angstrom": {"H248": 0.958, "Ga1": 1.873, "Zn56": 2.004}, "bond_angles_degrees": [104.1, 119.3, 134.2], "iao_charge": -0.89, "iao_charge_in_the_clean_stack": -0.96}, {"atom": "O105", "bonds_angstrom": {"H246": 0.979, "Si174": 1.636, "Zn56": 2.128}, "bond_angles_degrees": [115.3, 117.4, 125.7], "iao_charge": -0.88, "iao_charge_in_the_clean_stack": -0.95}, {"atom": "O176", "bonds_angstrom": {"O107": 1.302, "Si147": 1.812}, "bond_angles_degrees": [114.8], "iao_charge": -0.25, "iao_charge_in_the_clean_stack": -0.86}], "distances_across_the_defect_angstrom": {"O194–O105": 2.73, "O107–O194": 2.74, "O200–O105": 2.75, "O107–O200": 3.21, "O200–O194": 3.21, "O107–O105": 3.56}, "new_bonds_angstrom": {"Ga9–O231": 2.14, "In26–O234": 2.48, "In30–O184": 2.21, "In30–O244": 2.36, "Zn49–O61": 2.08, "Zn49–O202": 2.18, "Zn53–O123": 2.29, "Zn54–O108": 2.19, "O105–H246": 0.98, "O107–O176": 1.3, "O194–H248": 0.96, "O200–H247": 0.96}, "broken_bonds_angstrom": {"Ga11–O176": 2.97, "In25–O184": 2.69, "In30–O176": 2.98, "Zn49–O100": 3.2, "Zn49–O178": 2.75, "Zn54–O61": 3.46}, "largest_move_of_a_host_atom_angstrom": {"within 5 Å": 1.29, "beyond": 0.97}, "hirshfeld_spins": {"O107": 0.54, "O176": 0.37}, "hyperfine_couplings_MHz": [{"atom": "O107", "isotope": "O-17", "isotropic": -54.4, "principal_values": [-257.9, 44.6, 50.0]}, {"atom": "O176", "isotope": "O-17", "isotropic": -42.6, "principal_values": [-185.5, 26.6, 31.2]}, {"atom": "O223", "isotope": "O-17", "isotropic": -5.6, "principal_values": [-15.8, -0.6, -0.5]}, {"atom": "O127", "isotope": "O-17", "isotropic": -3.9, "principal_values": [-11.0, -0.5, -0.3]}], "localised_orbitals": [{"eV": 1.75, "spin": "down", "filling": 0.0, "share_on_the_near_atoms": 0.9, "largest_shares": {"O107": 0.51, "O176": 0.35}}], "included_correction_for_periodic_images_eV": 0.5}, {"charge": "+1", "net_spin_moment_mu_B": 0, "atoms": [{"atom": "H246", "bonds_angstrom": {"O105": 0.989}, "iao_charge": 0.41}, {"atom": "H247", "bonds_angstrom": {"O127": 0.984}, "iao_charge": 0.41}, {"atom": "H248", "bonds_angstrom": {"O202": 0.998}, "iao_charge": 0.36}, {"atom": "O107", "bonds_angstrom": {"O200": 1.441, "In30": 2.065}, "bond_angles_degrees": [116.3], "iao_charge": -0.46, "iao_charge_in_the_clean_stack": -0.91}, {"atom": "O200", "bonds_angstrom": {"O107": 1.441, "Si144": 1.668}, "bond_angles_degrees": [108.9], "iao_charge": -0.48, "iao_charge_in_the_clean_stack": -0.92}, {"atom": "O194", "bonds_angstrom": {"Ga1": 1.795, "Zn56": 1.915, "In30": 2.053}, "bond_angles_degrees": [104.4, 117.5, 134.6], "iao_charge": -0.95, "iao_charge_in_the_clean_stack": -0.96}, {"atom": "O105", "bonds_angstrom": {"H246": 0.989, "Si174": 1.636, "Zn56": 2.133}, "bond_angles_degrees": [114.3, 116.5, 122.7], "iao_charge": -0.89, "iao_charge_in_the_clean_stack": -0.95}, {"atom": "Ga1", "bonds_angstrom": {"O194": 1.795, "O65": 1.854, "O67": 1.87, "O241": 1.876}, "bond_angles_degrees": [89.2, 90.0, 114.0, 116.4, 119.9, 129.8], "iao_charge": 1.12, "iao_charge_in_the_clean_stack": 1.12}], "distances_across_the_defect_angstrom": {"O107–O200": 1.44, "O200–O105": 2.58, "O194–O105": 2.75, "O107–O105": 3.03, "O200–O194": 3.07, "O107–O194": 3.1}, "new_bonds_angstrom": {"In25–O245": 2.13, "In28–O212": 2.28, "In30–O194": 2.05, "Zn49–O202": 2.19, "O105–H246": 0.99, "O107–O200": 1.44, "O127–H247": 0.98, "O202–H248": 1.0}, "broken_bonds_angstrom": {"Ga1–O245": 3.84, "In25–O202": 2.98, "In28–O223": 2.98, "In30–O202": 3.18}, "largest_move_of_a_host_atom_angstrom": {"within 5 Å": 1.64, "beyond": 0.32}, "localised_orbitals": [{"eV": -0.02, "spin": "both", "filling": 1.0, "share_on_the_near_atoms": 0.91, "largest_shares": {"O107": 0.5, "O200": 0.31}}], "included_correction_for_periodic_images_eV": 0.14, "near_atoms_angstrom": {"O107": [-0.06, -0.53, 0.52], "O200": [0.38, 0.68, 1.17], "In30": [-0.13, -0.49, -1.54], "H246": [1.79, 0.86, 0.39], "O194": [0.25, 1.51, -1.79], "Si144": [-0.92, 1.39, 1.93], "O105": [2.49, 0.87, -0.31], "O101": [-2.02, 0.24, 2.19], "O137": [-1.61, 2.46, 0.94], "O127": [-1.26, -2.51, -1.28], "H247": [-1.66, -2.58, -0.38], "O190": [-2.07, -2.21, 1.17], "Zn56": [2.07, 2.04, -2.05], "Si174": [3.49, -0.39, -0.57], "Ga1": [-0.71, 2.91, -2.37], "H248": [-1.77, -1.37, -3.34], "Si171": [-1.47, -3.37, 2.15], "O86": [-0.12, -4.02, 1.52], "Si169": [-2.12, 3.78, 0.18], "O241": [-2.23, 3.46, -1.42], "Si157": [-1.51, -3.46, -2.61], "O202": [-1.59, -2.26, -3.74], "O67": [0.88, 3.84, -2.73], "O109": [-0.92, 4.87, 0.26], "O65": [-1.77, 2.62, -3.86]}}, {"charge": "0", "net_spin_moment_mu_B": 1, "atoms": [{"atom": "H246", "bonds_angstrom": {"O127": 0.972}, "iao_charge": 0.39}, {"atom": "H247", "bonds_angstrom": {"O194": 0.974}, "iao_charge": 0.4}, {"atom": "H248", "bonds_angstrom": {"O200": 0.971}, "iao_charge": 0.41}, {"atom": "O107", "bonds_angstrom": {"In30": 2.036}, "iao_charge": -0.47, "iao_charge_in_the_clean_stack": -0.91}, {"atom": "O200", "bonds_angstrom": {"H248": 0.971, "Si144": 1.631}, "bond_angles_degrees": [118.3], "iao_charge": -0.85, "iao_charge_in_the_clean_stack": -0.92}, {"atom": "O194", "bonds_angstrom": {"H247": 0.974, "Ga1": 1.887, "In30": 2.166}, "bond_angles_degrees": [101.0, 123.6, 134.7], "iao_charge": -0.78, "iao_charge_in_the_clean_stack": -0.96}, {"atom": "O105", "bonds_angstrom": {"Si174": 1.614, "Zn56": 1.911, "In30": 2.209}, "bond_angles_degrees": [98.2, 118.4, 119.1], "iao_charge": -1.01, "iao_charge_in_the_clean_stack": -0.95}, {"atom": "In28", "bonds_angstrom": {"O131": 1.991, "O136": 2.113, "O207": 2.137, "O196": 2.172, "O212": 2.248}, "iao_charge": 1.3, "iao_charge_in_the_clean_stack": 1.3}], "distances_across_the_defect_angstrom": {"O194–O105": 2.58, "O200–O194": 2.72, "O107–O200": 2.84, "O200–O105": 3.03, "O107–O105": 3.06, "O107–O194": 3.59}, "new_bonds_angstrom": {"In28–O212": 2.25, "In30–O105": 2.21, "In30–O194": 2.17, "In37–O130": 2.3, "Zn52–O188": 2.2, "O127–H246": 0.97, "O194–H247": 0.97, "O200–H248": 0.97}, "broken_bonds_angstrom": {"In28–O223": 2.98, "In30–O127": 3.95, "In30–O202": 3.63, "Zn56–O194": 2.52}, "largest_move_of_a_host_atom_angstrom": {"within 5 Å": 1.6, "beyond": 0.3}, "hirshfeld_spins": {"O107": 0.92}, "hyperfine_couplings_MHz": [{"atom": "In30", "isotope": "In-115", "isotropic": -343.9, "principal_values": [-355.7, -345.8, -330.3]}, {"atom": "O107", "isotope": "O-17", "isotropic": -40.1, "principal_values": [-321.1, 97.1, 103.7]}, {"atom": "O244", "isotope": "O-17", "isotropic": -13.3, "principal_values": [-20.7, -9.6, -9.6]}, {"atom": "H246", "isotope": "H-1", "isotropic": -0.6, "principal_values": [-12.1, -9.7, 19.9]}], "localised_orbitals": [{"eV": 3.47, "spin": "down", "filling": 0.0, "share_on_the_near_atoms": 0.91, "largest_shares": {"O107": 0.81}}], "included_correction_for_periodic_images_eV": 0.0}, {"charge": "−1", "net_spin_moment_mu_B": 0, "atoms": [{"atom": "H246", "bonds_angstrom": {"O105": 0.981}, "iao_charge": 0.41}, {"atom": "H247", "bonds_angstrom": {"O200": 1.029}, "iao_charge": 0.37}, {"atom": "H248", "bonds_angstrom": {"O127": 0.975}, "iao_charge": 0.4}, {"atom": "O107", "bonds_angstrom": {"Zn56": 1.939, "Ga1": 1.943, "In30": 2.17}, "bond_angles_degrees": [95.5, 95.8, 117.6], "iao_charge": -0.93, "iao_charge_in_the_clean_stack": -0.91}, {"atom": "O200", "bonds_angstrom": {"H247": 1.029, "Si144": 1.609}, "bond_angles_degrees": [113.8], "iao_charge": -0.88, "iao_charge_in_the_clean_stack": -0.92}, {"atom": "O194", "bonds_angstrom": {"Ga11": 1.862, "Ga14": 1.956, "Ga1": 2.022, "In30": 2.199}, "bond_angles_degrees": [92.7, 94.5, 98.6, 104.9, 107.7, 151.9], "iao_charge": -0.79, "iao_charge_in_the_clean_stack": -0.96}, {"atom": "O105", "bonds_angstrom": {"H246": 0.981, "Si174": 1.646, "Zn56": 2.161}, "bond_angles_degrees": [103.3, 110.1, 121.7], "iao_charge": -0.9, "iao_charge_in_the_clean_stack": -0.95}, {"atom": "Ga1", "bonds_angstrom": {"O65": 1.929, "O67": 1.94, "O107": 1.943, "O241": 1.984, "O194": 2.022}, "iao_charge": 1.09, "iao_charge_in_the_clean_stack": 1.12}], "distances_across_the_defect_angstrom": {"O107–O200": 2.47, "O107–O194": 2.53, "O200–O105": 2.62, "O107–O105": 2.81, "O194–O105": 4.77, "O200–O194": 4.98}, "new_bonds_angstrom": {"Ga1–O107": 1.94, "Ga9–O231": 2.07, "Ga11–O194": 1.86, "Ga14–O194": 1.96, "In25–O245": 2.16, "In30–O194": 2.2, "In32–O65": 2.28, "In37–O130": 2.18, "In39–O88": 2.23, "In40–O224": 2.35, "Zn49–O61": 2.1, "Zn49–O202": 2.04, "Zn53–O123": 2.23, "Zn56–O107": 1.94, "O105–H246": 0.98, "O127–H248": 0.97, "O200–H247": 1.03}, "broken_bonds_angstrom": {"Ga1–O245": 4.12, "Ga5–O69": 2.59, "Ga7–O68": 3.08, "Ga11–O176": 2.7, "In25–O202": 2.62, "In26–O79": 3.06, "In32–O237": 2.65, "In40–O88": 3.12, "Zn49–O100": 2.51, "Zn49–O178": 2.42, "Zn56–O130": 2.88, "Zn56–O194": 3.12, "Zn60–O62": 3.1}, "largest_move_of_a_host_atom_angstrom": {"within 5 Å": 2.51, "beyond": 0.87}, "included_correction_for_periodic_images_eV": -0.09}], "hydrogen's_vibrations_in_r²SCAN": {"charge": "+1", "stretches_with_only_that_bond's_atoms_moving_per_cm": [{"bond": "O202–H248", "length_angstrom": 1.003, "with_H": {"harmonic": 2899, "anharmonic_fundamental": 2420}, "with_D": {"harmonic": 2111, "anharmonic_fundamental": 1864}}], "harmonic_modes_of_its_H_with_all_other_atoms_held_per_cm": [710, 837, 959, 997, 1083, 1277, 2809, 3059, 3170], "their_zero_point_energy_eV": {"H": 0.924, "D": 0.653}}, "higher_forms_with_the_passivant": {"charge +3": {"r²SCAN": [{"eV_higher": 0.97, "net_spin_moment_mu_B": 0, "new_bonds_angstrom": {"Ga9–O231": 2.17, "In26–O234": 2.47, "In28–O212": 2.37, "Zn54–O108": 2.19, "O105–H246": 0.98, "O107–O194": 1.44, "O107–O200": 1.46, "O123–H248": 0.99, "O176–H247": 0.98}, "broken_bonds_angstrom": {"Ga11–O176": 2.85, "In25–O123": 2.5, "In28–O223": 2.68, "In30–O107": 2.9, "Zn49–O178": 2.65, "Zn54–O61": 3.08}}, {"eV_higher": 1.43, "net_spin_moment_mu_B": 0, "new_bonds_angstrom": {"Ga9–O231": 2.21, "In26–O234": 2.45, "In28–O212": 2.34, "In30–O184": 2.22, "In30–O200": 2.0, "Zn54–O108": 2.23, "O80–Si144": 1.77, "O107–O194": 1.21, "O123–H248": 0.99, "O176–H247": 1.03, "O200–H246": 0.99}, "broken_bonds_angstrom": {"Ga1–O194": 6.35, "In25–O184": 2.64, "In28–O223": 2.8, "In30–O107": 5.33, "In30–O123": 2.61, "In30–O176": 3.51, "Zn54–O61": 2.9, "Zn56–O194": 4.93, "Si144–O200": 4.4}}, {"eV_higher": 1.65, "net_spin_moment_mu_B": 0, "new_bonds_angstrom": {"Ga9–O231": 2.14, "In26–O234": 2.46, "In28–O212": 2.34, "Zn52–O179": 2.28, "Zn54–O108": 2.19, "O107–O194": 1.21, "O123–H248": 1.0, "O176–H247": 0.99, "O200–H246": 0.98}, "broken_bonds_angstrom": {"Ga1–O194": 7.05, "Ga11–O176": 3.35, "In28–O223": 2.82, "In30–O107": 4.69, "In36–O130": 2.64, "Zn49–O178": 2.61, "Zn54–O61": 3.08, "Zn56–O194": 5.47}}, {"eV_higher": 2.46, "net_spin_moment_mu_B": 0, "new_bonds_angstrom": {"Ga9–O231": 2.14, "In30–O105": 2.16, "Zn49–O61": 2.09, "Zn49–O202": 2.1, "Zn54–O108": 2.18, "O107–O194": 1.43, "O107–O200": 1.45, "O123–H247": 0.99, "O176–H246": 1.01, "O244–H248": 1.0}, "broken_bonds_angstrom": {"Ga11–O176": 2.87, "Ga20–O242": 2.79, "In30–O107": 2.57, "In30–O202": 2.98, "Zn49–O100": 3.1, "Zn49–O178": 2.85, "Zn50–O220": 3.11, "Zn54–O61": 3.25}}, {"eV_higher": 3.7, "net_spin_moment_mu_B": 0, "new_bonds_angstrom": {"Ga9–O231": 2.15, "In30–O105": 2.26, "Zn49–O61": 2.09, "Zn49–O202": 2.23, "Zn54–O108": 2.2, "O107–O194": 1.42, "O107–O200": 1.46, "O116–H248": 0.98, "O123–H246": 0.98, "O244–H247": 0.99}, "broken_bonds_angstrom": {"In30–O107": 2.85, "Zn49–O100": 2.93, "Zn49–O178": 2.79, "Zn54–O61": 3.05}}, {"eV_higher": 4.3, "net_spin_moment_mu_B": 0, "new_bonds_angstrom": {"Ga9–O231": 2.13, "In30–O105": 2.38, "Zn49–O61": 2.11, "Zn49–O202": 2.21, "Zn54–O108": 2.18, "O107–O194": 1.41, "O107–O200": 1.46, "O116–H247": 0.98, "O135–H248": 1.0, "O244–H246": 0.98}, "broken_bonds_angstrom": {"Ga20–O242": 2.6, "In30–O107": 3.23, "Zn49–O100": 2.92, "Zn49–O178": 2.76, "Zn54–O61": 3.26}}]}, "charge +2": {"r²SCAN": [{"eV_higher": 0.07, "net_spin_moment_mu_B": 1, "new_bonds_angstrom": {"Ga9–O231": 2.13, "In26–O234": 2.44, "In30–O184": 2.23, "In30–O244": 2.38, "Zn49–O61": 2.07, "Zn49–O202": 2.18, "Zn54–O108": 2.18, "O105–H246": 0.98, "O107–O176": 1.33, "O194–H248": 0.96, "O200–H247": 0.97}, "broken_bonds_angstrom": {"Ga11–O176": 2.93, "Ga20–O242": 2.73, "In25–O184": 2.64, "In30–O176": 2.96, "Zn49–O100": 3.16, "Zn49–O178": 2.74, "Zn54–O61": 3.43}}, {"eV_higher": 0.53, "net_spin_moment_mu_B": 1, "new_bonds_angstrom": {"Ga9–O231": 2.23, "In26–O234": 2.47, "In28–O212": 2.35, "In30–O86": 2.33, "In30–O184": 2.3, "In30–O194": 2.16, "In30–O244": 2.45, "Zn54–O108": 2.26, "O107–O194": 1.27, "O123–H248": 0.98, "O176–H247": 0.97, "O200–H246": 0.97}, "broken_bonds_angstrom": {"Ga1–O194": 6.43, "In25–O184": 2.68, "In28–O223": 2.76, "In30–O107": 3.05, "In30–O123": 3.5, "In30–O176": 4.16, "In30–O202": 3.59, "Zn49–O178": 2.54, "Zn54–O61": 2.82, "Zn56–O194": 4.98}}, {"eV_higher": 1.74, "net_spin_moment_mu_B": 1, "new_bonds_angstrom": {"In26–O234": 2.47, "In28–O212": 2.32, "In30–O184": 2.34, "Zn54–O108": 2.19, "O105–H246": 0.98, "O107–O194": 1.4, "O107–O200": 1.49, "O123–H248": 0.98, "O176–H247": 0.97}, "broken_bonds_angstrom": {"In28–O223": 2.79, "In30–O107": 3.63, "In30–O123": 3.32, "In30–O176": 3.81, "Zn54–O61": 2.8}}]}, "charge +1": {"HSE06": [{"eV_higher": 0.1, "net_spin_moment_mu_B": 0, "new_bonds_angstrom": {"Ga9–O231": 2.18, "In30–O184": 2.33, "In30–O244": 2.47, "Zn49–O61": 2.07, "Zn49–O202": 2.14, "Zn53–O123": 2.25, "Zn54–O108": 2.21, "O105–H246": 0.98, "O107–O176": 1.44, "O194–H248": 0.98, "O200–H247": 0.96}, "broken_bonds_angstrom": {"Ga11–O176": 2.56, "In30–O176": 2.95, "Zn49–O100": 3.21, "Zn49–O178": 2.75, "Zn54–O61": 3.31}}], "r²SCAN": [{"eV_higher": 0.16, "net_spin_moment_mu_B": 0, "new_bonds_angstrom": {"Ga9–O231": 2.17, "In30–O184": 2.33, "In30–O244": 2.48, "Zn49–O61": 2.06, "Zn49–O202": 2.15, "Zn53–O123": 2.24, "Zn54–O108": 2.2, "O105–H246": 0.99, "O107–O176": 1.47, "O194–H248": 0.99, "O200–H247": 0.97}, "broken_bonds_angstrom": {"Ga11–O176": 2.51, "Ga20–O242": 2.75, "In30–O176": 2.96, "Zn49–O100": 3.17, "Zn49–O178": 2.74, "Zn54–O61": 3.28}}, {"eV_higher": 0.4, "net_spin_moment_mu_B": 0, "new_bonds_angstrom": {"In28–O212": 2.39, "Zn52–O179": 2.3, "O67–O194": 1.5, "O107–H246": 0.98, "O107–H248": 0.99, "O200–H247": 0.97}, "broken_bonds_angstrom": {"Ga1–O67": 2.63, "In28–O223": 2.63}}, {"eV_higher": 0.45, "net_spin_moment_mu_B": 0, "new_bonds_angstrom": {"Zn52–O188": 2.16, "Zn54–O108": 2.25, "O105–O107": 1.45, "O107–H246": 1.06, "O194–H248": 0.98, "O200–H246": 1.37, "O200–H247": 1.01}, "broken_bonds_angstrom": {"Zn54–O61": 2.73}}, {"eV_higher": 0.96, "net_spin_moment_mu_B": 0, "new_bonds_angstrom": {"O107–H246": 0.98, "O107–H248": 1.01, "O200–H247": 1.01}, "broken_bonds_angstrom": {"Zn56–O130": 2.44}}, {"eV_higher": 1.17, "net_spin_moment_mu_B": 0, "new_bonds_angstrom": {"Ga1–O107": 2.06, "In25–O245": 2.13, "In30–O105": 2.21, "In30–O194": 2.17, "Zn49–O202": 2.18, "O107–O200": 1.48, "O127–H246": 0.98, "O194–H248": 0.98, "O202–H247": 1.01}, "broken_bonds_angstrom": {"Ga1–O245": 4.03, "In25–O202": 2.94, "In30–O202": 3.23, "In37–O67": 3.74, "Zn56–O130": 3.51, "Zn56–O194": 2.78}}, {"eV_higher": 1.21, "net_spin_moment_mu_B": 0, "new_bonds_angstrom": {"O107–H248": 0.97, "O194–H247": 1.03, "O200–H246": 0.96}}, {"eV_higher": 1.25, "net_spin_moment_mu_B": 0, "new_bonds_angstrom": {"O107–H248": 0.96, "O194–H246": 1.05, "O200–H247": 0.96}}, {"eV_higher": 1.42, "net_spin_moment_mu_B": 0, "new_bonds_angstrom": {"In28–O212": 2.27, "In30–O105": 2.24, "In30–O194": 2.19, "Zn52–O188": 2.21, "O127–H246": 0.99, "O194–H247": 0.98, "O200–H248": 0.98}, "broken_bonds_angstrom": {"In28–O223": 2.92, "In30–O127": 3.85, "In30–O202": 3.67, "Zn56–O194": 2.44}}, {"eV_higher": 2.2, "net_spin_moment_mu_B": 0, "new_bonds_angstrom": {"Ga1–O107": 2.04, "In25–O245": 2.1, "In30–O105": 2.26, "In30–O194": 2.2, "Zn49–O202": 2.13, "O107–O200": 1.49, "O194–H247": 1.0, "O202–H246": 0.99, "O244–H248": 0.99}, "broken_bonds_angstrom": {"Ga1–O245": 4.08, "In25–O202": 2.99, "In30–O202": 3.14, "In37–O67": 3.74, "Zn56–O130": 3.36}}, {"eV_higher": 4.17, "net_spin_moment_mu_B": 0, "new_bonds_angstrom": {"Ga1–O107": 2.02, "Ga9–O231": 2.16, "In30–O105": 2.33, "In30–O194": 2.19, "Zn49–O61": 2.05, "Zn49–O202": 2.07, "Zn54–O108": 2.27, "O101–H248": 0.99, "O107–O200": 1.48, "O194–H246": 0.97, "O244–H247": 0.97}, "broken_bonds_angstrom": {"Ga1–O245": 3.39, "Ga20–O242": 2.79, "In30–O202": 3.2, "Zn49–O100": 3.09, "Zn49–O178": 2.85, "Zn52–O64": 2.46, "Zn54–O61": 2.86}}]}, "charge 0": {"r²SCAN": [{"eV_higher": 0.22, "net_spin_moment_mu_B": 1, "new_bonds_angstrom": {"In28–O212": 2.24, "In30–O105": 2.22, "In30–O194": 2.2, "Zn52–O188": 2.21, "O107–H246": 0.97, "O194–H247": 0.98, "O200–H248": 1.0}, "broken_bonds_angstrom": {"In28–O223": 2.94, "In30–O127": 3.63, "In30–O202": 3.58, "Zn56–O194": 2.5}}, {"eV_higher": 0.44, "net_spin_moment_mu_B": 1, "new_bonds_angstrom": {"O107–H246": 0.99, "O107–H248": 1.0, "O200–H247": 1.01}, "broken_bonds_angstrom": {"Zn56–O130": 2.34}}, {"eV_higher": 0.58, "net_spin_moment_mu_B": 1, "new_bonds_angstrom": {"O105–H248": 1.02, "O107–H246": 0.96, "O194–H247": 0.96}}, {"eV_higher": 0.66, "net_spin_moment_mu_B": 1, "new_bonds_angstrom": {"O107–H246": 0.97, "O194–H248": 1.05, "O200–H247": 0.97}}, {"eV_higher": 0.71, "net_spin_moment_mu_B": 1, "new_bonds_angstrom": {"O107–H246": 0.98, "O194–H248": 0.97, "O200–H247": 0.96}}]}, "charge −1": {"HSE06": [{"eV_higher": 0.2, "net_spin_moment_mu_B": 0, "new_bonds_angstrom": {"In22–O136": 2.38, "In28–O127": 2.02, "In28–O212": 2.32, "In30–O105": 2.24, "In30–O194": 2.18, "O107–H246": 0.96, "O194–H247": 0.98, "O200–H248": 1.0}, "broken_bonds_angstrom": {"In28–O136": 3.13, "In28–O223": 3.01, "In30–O127": 4.79, "In30–O202": 3.69, "Zn56–O194": 2.51}}], "r²SCAN": [{"eV_higher": 0.13, "net_spin_moment_mu_B": 0, "new_bonds_angstrom": {"In22–O136": 2.37, "In28–O127": 2.03, "In28–O212": 2.34, "In30–O105": 2.25, "In30–O194": 2.18, "O107–H246": 0.97, "O194–H247": 0.99, "O200–H248": 1.01}, "broken_bonds_angstrom": {"In28–O136": 3.12, "In28–O223": 2.95, "In30–O127": 4.78, "In30–O202": 3.69, "Zn56–O194": 2.52}}, {"eV_higher": 0.19, "net_spin_moment_mu_B": 0, "new_bonds_angstrom": {"In22–O136": 2.37, "In28–O127": 2.04, "In28–O212": 2.33, "In30–O105": 2.22, "In30–O194": 2.19, "O107–H246": 0.96, "O194–H247": 0.98, "O200–H248": 1.01}, "broken_bonds_angstrom": {"In28–O136": 3.09, "In28–O223": 2.95, "In30–O127": 4.79, "In30–O202": 3.68, "Zn56–O194": 2.52}}, {"eV_higher": 0.28, "net_spin_moment_mu_B": 0, "new_bonds_angstrom": {"In22–O136": 2.28, "In25–O107": 2.36, "In28–O127": 2.03, "In28–O212": 2.27, "In30–O105": 2.21, "In30–O194": 2.11, "In31–O220": 2.44, "Zn52–O188": 2.06, "O107–H246": 0.96, "O194–H247": 0.97, "O200–H248": 0.96}, "broken_bonds_angstrom": {"Ga9–O121": 2.5, "In22–O220": 3.14, "In25–O188": 2.95, "In26–O79": 2.84, "In28–O136": 3.15, "In28–O223": 2.99, "In30–O127": 4.99, "In30–O202": 4.31, "Zn56–O194": 2.8}}, {"eV_higher": 0.33, "net_spin_moment_mu_B": 0, "new_bonds_angstrom": {"In22–O136": 2.36, "In28–O127": 2.04, "In28–O212": 2.35, "In30–O105": 2.22, "In30–O194": 2.07, "O107–H246": 0.98, "O107–H248": 0.99, "O200–H247": 1.01}, "broken_bonds_angstrom": {"In28–O136": 3.06, "In28–O223": 2.94, "In30–O127": 4.95, "In30–O202": 3.83}}, {"eV_higher": 0.4, "net_spin_moment_mu_B": 0, "new_bonds_angstrom": {"Ga1–O107": 2.06, "Ga9–O231": 2.11, "Ga11–O194": 1.88, "Ga14–O194": 1.95, "In25–O245": 2.16, "In30–O194": 2.29, "In39–O88": 2.28, "In40–O224": 2.38, "Zn49–O61": 2.13, "Zn49–O202": 2.0, "Zn53–O123": 2.14, "Zn56–O107": 1.98, "O105–H247": 0.97, "O107–H248": 0.99, "O200–H246": 0.96}, "broken_bonds_angstrom": {"Ga1–O245": 4.12, "Ga5–O69": 2.45, "Ga7–O68": 3.02, "Ga11–O176": 2.81, "In25–O202": 2.56, "In26–O79": 2.94, "In40–O88": 2.97, "Zn49–O100": 2.46, "Zn49–O178": 2.48, "Zn56–O105": 2.79, "Zn56–O194": 2.78, "Zn60–O62": 2.99}}, {"eV_higher": 0.57, "net_spin_moment_mu_B": 0, "new_bonds_angstrom": {"O107–H248": 0.96, "O194–H246": 0.99, "O200–H247": 0.97}}, {"eV_higher": 1.43, "net_spin_moment_mu_B": 0, "new_bonds_angstrom": {"Ga1–O107": 2.0, "Ga9–O231": 2.06, "Ga11–O194": 1.91, "Ga14–O194": 2.06, "In25–O245": 2.24, "In30–O194": 2.2, "In37–O130": 2.11, "In39–O88": 2.26, "In40–O224": 2.4, "Zn49–O61": 2.13, "Zn49–O202": 2.06, "Zn56–O107": 2.14, "Zn56–O200": 1.76, "O67–H248": 0.98, "O107–H246": 0.97, "O127–H247": 0.97}, "broken_bonds_angstrom": {"Ga1–O245": 4.08, "Ga5–O69": 2.55, "Ga7–O68": 3.02, "Ga11–O176": 2.72, "In22–O220": 2.65, "In25–O202": 2.57, "In26–O79": 3.03, "In40–O88": 3.02, "Zn49–O100": 2.46, "Zn56–O63": 4.35, "Zn56–O67": 4.09, "Zn56–O130": 5.48, "Zn56–O194": 4.45, "Zn60–O62": 3.07}}, {"eV_higher": 1.9, "net_spin_moment_mu_B": 0, "new_bonds_angstrom": {"Ga1–O107": 1.87, "Ga9–O231": 2.05, "Ga11–O194": 1.86, "Ga14–O194": 2.01, "In25–O245": 2.24, "In30–O194": 2.21, "In37–O130": 2.12, "In39–O88": 2.27, "In40–O224": 2.39, "Zn49–O61": 2.11, "Zn49–O202": 2.05, "Zn56–O107": 1.92, "Zn56–O200": 1.8, "O67–H247": 0.98, "O127–H246": 0.98, "O176–H248": 1.01}, "broken_bonds_angstrom": {"Ga1–O245": 4.15, "Ga5–O69": 2.55, "Ga7–O68": 3.01, "Ga11–O176": 2.91, "In25–O202": 2.53, "In26–O79": 2.94, "In40–O88": 3.01, "Zn49–O100": 2.52, "Zn49–O178": 2.5, "Zn54–O205": 2.32, "Zn56–O63": 4.21, "Zn56–O67": 3.83, "Zn56–O130": 5.28, "Zn56–O194": 4.23, "Zn60–O62": 3.05}}]}}, "charges_tried_and_not_held_with_the_passivant": {"HSE06": {"+4": "the charge or a change of bonds went elsewhere in the stack"}}, "run_times": ["r²SCAN relaxation in our DFT code, 25 runs (245 to 246 atoms): 91 to 342 s each on 16 vCPUs (AMD EPYC, Intel Xeon).", "search of the defect's forms with the learned potential PET-MAD, 6 runs (244 to 247 atoms): 310 to 801 s each on 16 vCPUs (AMD EPYC, Intel Xeon).", "r²SCAN single point with a search for lower states in our DFT code, 4 runs (245 to 246 atoms): 122 to 147 s each on 16 vCPUs (AMD EPYC).", "r²SCAN rough single points on the proposed forms in our DFT code, 23 runs (244 to 247 atoms): 27 to 185 s each on 16 vCPUs (AMD EPYC, AMD EPYC 9755, Intel Xeon, Intel Xeon 6975P-C, Intel Xeon Platinum 8488C).", "r²SCAN relaxation in our DFT code, 163 runs (244 to 247 atoms): 13 to 65 s each on one H100.", "relaxations with a learned potential, and not DFT, 27 runs (244 to 247 atoms): 5 to 23 s each on one shared H100.", "r²SCAN single point with a search for lower states in our DFT code, 18 runs (244 to 247 atoms): 12 to 26 s each on one H100.", "HSE06 relaxation in our DFT code (245 atoms): 22 s on one H200.", "HSE06 single point with a search for lower states in our DFT code, 4 runs (245 to 246 atoms): 34 to 39 s each on one H200.", "HSE06 relaxation in our DFT code, 21 runs (244 to 247 atoms): 18 to 94 s each on one H100.", "HSE06 single point with a search for lower states in our DFT code, 12 runs (244 to 247 atoms): 35 to 80 s each on one H100.", "HISS single point with a search for lower states in our DFT code, 12 runs (244 to 247 atoms): 50 to 94 s each on one H100.", "HISS single point with a search for lower states in our DFT code (245 atoms): 61 s on one H200.", "TASK single point with a search for lower states in our DFT code, 12 runs (244 to 247 atoms): 12 to 43 s each on one H100.", "TASK single point with a search for lower states in our DFT code (245 atoms): 119 s on 16 vCPUs (AMD EPYC).", "r²SCAN displacements of hydrogen in our DFT code (247 atoms): 1,247 s on 16 vCPUs (Intel Xeon 6975P-C).", "HSE06 relaxation in our DFT code, 3 runs (246 atoms): 458 to 739 s each on 16 vCPUs (AMD EPYC, Intel Xeon)."]}